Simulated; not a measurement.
{"formula": "SrNb2O6", "space_group": "Pbam", "property": "Bader charges", "method": {"name": "r²SCAN, with Bader's analysis of the density", "program": "our DFT code", "known_error": "In our tests on over 100 crystals, our DFT code's and VASP's mean charges of an element differed by 0.01 e in the median, and by about 0.3 e at most, in perchlorates, where our DFT code's match a calculation with all the electrons."}, "notes": ["A Bader charge is not an oxidation state: in a salt it's usually smaller, and in an alloy it also counts how the atoms share the space.", "Our own script averages the atoms' charges, and gives any maximum of the density on a bond between two like atoms of a non-metal or metalloid to those atoms.", "The remaining notes are on the crystal's structure and ground state.", "In a wide-gap oxide of Ti, V, Nb, Ta, Mo or W, the gap in r²SCAN is typically 0 to 15% below the measured edge of absorption, by our tests."], "structure": {"cell": {"a": 5.862, "b": 10.669, "c": 3.847}, "sites": [["Sr", "2a", 0, 0, 0], ["Nb", "4h", 0.0452, 0.3519, 0.5], ["O", "4g", 0.1023, 0.3606, 0], ["O", "4h", 0.1031, 0.8024, 0.5], ["O", "4h", 0.2102, 0.54, 0.5]], "relaxed_in": "r²SCAN", "starting_structure": "a guess, made by putting other elements into another crystal's structure, and relaxing or resizing it with learned potentials"}, "values": {"mean_charges_e": {"Sr": 1.7, "Nb": 2.86, "O": -1.24}, "mean_basin_volumes_Å3": {"Sr": 17.3, "Nb": 9.2, "O": 14.1}}, "ground_state": {"method": "r²SCAN", "program": "our DFT code", "energy_above_hull_meV_per_atom": 22, "magnetic_order": "none"}, "notes_on_the_results": {"notes": ["The remaining notes are on the crystal's structure and ground state.", "The crystal lies 22 meV per atom above another structure of this formula, a measured one (COD 1530911) in space group P2_1/c."]}, "run_times": {"this_property": ["Our DFT code, r²SCAN single point with Bader charges (18 atoms, 160 k-points): 33 s on 4 vCPUs (AMD EPYC)."]}}